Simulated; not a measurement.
{"formula": "BaNi2In", "space_group": "R-3m", "property": "orbital make-up of the electronic states", "method": {"name": "r²SCAN, with Löwdin's projections of the states", "program": "our DFT code", "known_error": "In our tests on 61 crystals, our DFT code and VASP agreed within 0.05 eV on a centre and 1 point on a share nine times in ten, but another choice of orbitals often changes a share by 10 to 60% of itself, and typically moves a centre by 0.1 eV, or by 0.3 for an early metal's d and 0.7 for a metal's p."}, "notes": ["Our DFT code projects the states on free atoms' orbitals, made orthogonal by Löwdin's method, and our own script averages over energy, so counts and shares are approximate.", "A shell's centre is the mean energy of the middle 80% of its filled states, over all its element's atoms, and its marks are the means around their 10% and 90% points. Its count includes its share of the bonds, so a formally empty shell has one too.", "Energies are from the Fermi level, and states are counted down to −12 eV, or −17 for Ba 5p, In 5s and In 5p. A shell may have gaps between its marks, so its centre is a mean and needn't be a level. Weight in a distant band can pull a mark far out, and the centre too.", "Densities of states are of both spins, and are converged to about 5%, except beside narrow peaks and in dips. Those at the Fermi level are averaged over about 0.1 eV, so beside a steep edge they take in its tail.", "The rest of the states lies in shells that aren't named, such as most elements' outer s, or in no orbital, as between the atoms. Most metals' empty p shells aren't projected on, so their neighbours' counts and shares take in part of that weight.", "The empty d shell of Ba is projected on for the shares, and not for the counts.", "The d shell of Ba is wide enough to take in part of the neighbours' states, so its weight at the Fermi level can be too high.", "These states are calculated without spin–orbit coupling, which would split Ba 5p and In 5p."], "values": {"filled_shells": {"Ba 5p": {"electrons_per_atom": 6.0, "centre_eV": -13.9, "lower_mark_eV": -14.1, "upper_mark_eV": -13.7}, "Ni 3d": {"electrons_per_atom": 9.0, "centre_eV": -1.51, "lower_mark_eV": -2.5, "upper_mark_eV": -0.7}, "In 5s": {"electrons_per_atom": 1.4, "centre_eV": -6.14, "lower_mark_eV": -7.4, "upper_mark_eV": -2.9}, "In 5p": {"electrons_per_atom": 2.8, "centre_eV": -2.49, "lower_mark_eV": -5.2, "upper_mark_eV": -0.5}}, "states_at_the_fermi_level_per_eV_per_atom": 0.59, "mean_states_per_eV_per_atom_in_ranges_from_the_fermi_level": {"−1.5 to 0 eV": 1.66, "−0.3 to 0 eV": 0.62, "0 to 0.3 eV": 0.55, "0 to 1.5 eV": 0.67}, "shares_at_the_fermi_level_percent": {"Ni 3d": 52, "In 5p": 22, "Ba 5d": 14, "In 5s": 1, "the rest": 12}, "states_at_the_fermi_level_per_eV_per_atom_of_its_element": {"Ba 5d": 0.32, "Ni 3d": 0.61, "In 5s": 0.029, "In 5p": 0.51}}, "structure": {"cell": {"a": 4.43, "c": 16.46}, "sites": [["Ba", "3a", 0, 0, 0], ["Ni", "6c", 0, 0, 0.1817], ["In", "3b", 0, 0, 0.5]], "relaxed_in": "r²SCAN", "starting_structure": "a calculated one from the Alexandria database"}, "ground_state": {"method": "r²SCAN", "program": "our DFT code", "energy_above_hull_meV_per_atom": 101, "magnetic_order": "none"}, "notes_on_the_results": {"notes": ["Within 1.5 eV of the Fermi level the density of states, per eV and atom and averaged over about 0.1 eV, is highest (3.15) at the lower end of that range. Within 1.5 eV of the Fermi level it is lowest (0.43) at +0.95 eV."]}, "run_times": {"this_property": ["Our DFT code, r²SCAN single point with density of states, 2 runs (4 atoms, 10×10×10 k-mesh, 18×18×18 k-mesh for the density of states): 15 s each on 16 vCPUs (AMD EPYC).", "Of these, the runs added for the analysis of the shells (methods run: r²SCAN) used 4.0 vCPU-minutes.", "Of these, the runs added for the analysis of the Fermi level (methods run: r²SCAN) used 4.0 vCPU-minutes.", "A calculation may also rest on runs that weren't added for it."]}}